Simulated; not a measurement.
{"material": "amorphous Si₄₂Al₂₃Zr₂₃B₁₂ oxide", "nominal_atomic_percent": {"Al": 8.14, "B": 4.25, "O": 64.6, "Si": 14.87, "Zr": 8.14}, "how_its_cells_were_made": "The learned potential PET-MAD-S 1.6 cooled 6 melts of about 98 atoms (starting temperature 4000 to 4500 K) at 110 to 120 K/ps, with its pressure corrected to DFT's, to 45% of their starting temperature, and then to 300 K in a few ps. VASP, in r²SCAN+rVV10 without spin, then relaxed each glass's atoms and volume at 0 K. Springs kept the hot anions from pairing. So fast a quench leaves more disorder than a real glass has, and the composition may really crystallise or unmix.", "cell": "Number 1 of 6. One cell's values scatter about the glass's.", "atoms_in_the_cell": {"Al": 8, "B": 4, "O": 64, "Si": 15, "Zr": 8}, "structure": {"method": "A learned potential's quench, last relaxed in r²SCAN+rVV10 by our DFT code.", "cubic_cell_side_angstrom": 11.212, "positions_angstrom": {"Al": [[10.05, 0.52, 0.03], [2.02, 10.77, 4.36], [0.2, 7.62, 11.11], [3.14, 4.19, 2.37], [10.94, 8.89, 8.34], [1.59, 2.39, 4.49], [6.06, 0.41, 1.5], [0.58, 5.04, 4.49]], "B": [[10.21, 3.06, 10.58], [5.94, 3.48, 6.91], [1.05, 10.17, 10.6], [3.44, 1.36, 2.49]], "O": [[10.25, 1.44, 6.73], [2.88, 10.45, 5.82], [9.41, 1.95, 10.28], [9.78, 1.02, 1.67], [0.6, 0.65, 4.8], [7.84, 5.5, 6.23], [2.27, 7.94, 6.34], [1.94, 9.24, 3.52], [3.0, 2.82, 5.66], [2.8, 4.55, 0.68], [1.73, 3.98, 3.52], [9.3, 1.33, 4.26], [0.28, 2.81, 10.98], [0.33, 9.1, 10.04], [4.8, 7.73, 4.06], [6.09, 4.02, 1.37], [0.18, 7.26, 7.87], [2.59, 1.08, 3.58], [6.32, 5.57, 3.68], [2.64, 6.07, 8.16], [9.93, 6.96, 10.57], [7.74, 5.78, 0.12], [9.8, 4.33, 10.51], [9.3, 9.23, 8.35], [8.38, 5.62, 8.78], [6.98, 3.58, 10.21], [1.58, 6.71, 10.69], [2.38, 9.92, 10.78], [5.45, 1.4, 8.66], [5.88, 7.15, 1.62], [1.03, 3.04, 7.71], [4.56, 0.71, 2.3], [3.8, 5.87, 2.82], [0.2, 3.3, 5.27], [10.67, 8.68, 3.88], [10.24, 5.74, 4.4], [5.82, 3.23, 5.52], [6.05, 1.13, 11.08], [4.84, 10.3, 10.04], [2.95, 2.38, 1.7], [9.13, 10.33, 10.86], [3.21, 9.34, 8.27], [4.81, 3.81, 7.52], [9.64, 10.29, 5.51], [8.64, 10.29, 3.11], [6.24, 9.94, 1.26], [1.33, 6.75, 3.68], [9.77, 3.94, 7.33], [7.22, 3.38, 7.53], [2.87, 3.92, 9.46], [0.79, 9.9, 7.39], [7.26, 1.31, 2.54], [7.31, 8.69, 9.94], [1.39, 5.52, 6.1], [0.53, 0.13, 10.95], [7.74, 11.21, 8.92], [3.89, 5.21, 5.5], [0.42, 8.16, 1.52], [4.1, 7.94, 10.38], [8.25, 8.04, 4.47], [8.36, 4.1, 3.46], [3.38, 1.26, 10.34], [4.42, 3.45, 3.49], [5.23, 5.58, 10.58]], "Si": [[8.79, 0.68, 2.85], [6.46, 4.75, 11.17], [10.24, 0.57, 5.36], [9.23, 9.28, 4.26], [3.53, 9.34, 9.83], [2.27, 9.54, 6.97], [4.28, 3.69, 5.07], [8.39, 9.84, 9.51], [1.49, 6.72, 7.21], [10.91, 2.94, 6.8], [8.99, 5.71, 10.3], [4.86, 0.74, 10.0], [5.3, 6.59, 2.97], [0.75, 8.2, 3.06], [8.34, 4.68, 7.49]], "Zr": [[2.24, 2.74, 10.99], [6.67, 3.42, 3.12], [3.23, 5.85, 10.31], [7.31, 1.87, 9.29], [5.98, 8.46, 0.1], [8.35, 6.0, 4.41], [3.14, 6.91, 4.61], [2.75, 4.08, 7.48]]}}, "density": {"method": "The volume that VASP's r²SCAN+rVV10 gave after the learned potential's quench.", "known_error": "It was 4% from the measured density (root mean square) in 45 oxide glasses and dense films.", "g_per_cm3": 2.87}, "thermal_conductivity": {"method": "Calculated by the harmonic theory of Allen and Feldman, in r²SCAN+rVV10 without spin, by our plane-wave PAW DFT code. That relaxed the cell's atoms again at its volume, to 0.003 eV/Å, and found its force constants by perturbation theory, at 500 eV and Γ. They were interpolated to 4×4×4 wavevectors, with the long-ranged forces of the Born charges. A mode's diffusivity sums its couplings to the others by the heat flux, and we gave that sum's delta function a Gaussian's standard deviation of 1.4 meV, which is four spacings of the lower half of the modes. The modes have Bose–Einstein statistics, and the structure is frozen at every temperature. Anharmonicity, the long free paths of sound waves, any electrons' heat and a film's interfaces are left out.", "known_error": "It usually reads low, and it failed its check on films. For about 55 bulk oxide glasses at room temperature, it gave a median 0.8 of the measured value, and 0.65 to 1.1 for eight in ten. About a quarter of those were measured as diffusivities, which we multiplied by our own heat capacities. For 19 oxide and nitride films the median was 0.8 too, but that range was 0.5 to 1.6, and it predicted the changes between one laboratory's films no better than assuming none. In–Zn and In–Ga–Zn oxides read 0.45 to 0.75, and no oxide of Hf or Zr could be checked. Other temperatures are nearly unchecked, and the cold values can be much lower still, as Si₃N₄'s was at 100 K.", "at_300_k_w_per_m_k": 0.74, "along_x_y_and_z_at_300_k_w_per_m_k": [0.78, 0.773, 0.669], "by_temperature_w_per_m_k": {"100 K": 0.391, "150 K": 0.529, "200 K": 0.623, "250 K": 0.69, "300 K": 0.74, "400 K": 0.808, "500 K": 0.849, "600 K": 0.876}}, "dielectric_response": {"method": "Perturbation theory in r²SCAN+rVV10 by our DFT code, on a shifted 2×2×2 mesh, with the ions' part from the harmonic modes at Γ. One soft mode can dominate that part in a cell.", "known_error": "These weren't themselves checked against measurements. In 356 oxide cells both constants were a median 2% above those of a method in VASP, whose static constant erred by about 25% against measured oxides. That one was 1.6 to 1.8 times too high for five of nine films with much La or Zr, and only 0.4 to 0.6 of the four highest measured constants, those of Nb₂O₅, SrTa₂O₆, LaLuO₃ and a bismuth borate.", "electronic_dielectric_constant": 2.61, "static_dielectric_constant": 7.04, "mean_born_charges_e": {"Al": 2.84, "B": 2.38, "O": -1.82, "Si": 3.27, "Zr": 4.38}}, "run_times": ["r²SCAN+rVV10 relaxation, perturbation theory with a field and Allen–Feldman sums in our DFT code (99 atoms): 450 s on 16 vCPUs (AMD EPYC)."]}